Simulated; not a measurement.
{"formula": "Zr6AuIn", "space_group": "Pm-3", "property": "optical response and colour of a metal", "method": {"name": "r²SCAN", "program": "dft", "known_error": "In our tests on 21 metals, its reflectance near 633 nm missed the measured one by 4 percentage points in the median, but by 19 to 28 in copper, TiN and AuAl₂, and in an earlier test by 38 in VN."}, "notes": ["The spectrum is that of independent particles, without local fields or spin–orbit coupling. The free electrons' damping isn't calculated, but taken as 0.1 eV. The transitions between bands are smeared by 0.1 eV, and their lifetimes, which would smooth peaks and dips, are left out.", "A reflectance is a flat surface's at normal incidence, and the colour is that of its mirror reflection in daylight. They and ε are means over polarisations. The film is free-standing and has that mean ε, and the sunlight is AM1.5G. The sphere is far smaller than the wavelength, and a value for a range is a mean over photon energy.", "The lowest plasmon is taken as the first energy at which ε₁ rises through zero with an ε₂ under 2, or under 5 if that zero is sharp. The strongest peak of energy loss can lie far higher. Over 8 eV ε₁ often grazes zero, so the plasmon can be many eV wide, and another zero could have counted. Its energy hasn't been tested against measurement."], "structure": {"cell": {"a": 5.565}, "sites": [["Zr", "6f", 0.2454, 0, 0.5], ["Au", "1a", 0, 0, 0], ["In", "1b", 0.5, 0.5, 0.5]], "relaxed_in": "r²SCAN", "starting_structure": "a calculated one from the Alexandria database"}, "values": {"unscreened_plasma_energy_of_free_electrons_eV": 3.17, "lowest_plasmon_eV": 15.65, "interband_onset_eV": null, "reflectance_percent": {"450 nm": 61, "550 nm": 65, "633 nm": 73, "650 nm": 73}, "permittivity_at_633_nm": {"ε1": -19, "ε2": 24}, "interband_ε2": {"0.5 eV": 70, "0.75 eV": 77, "1 eV": 55, "1.25 eV": 47, "1.5 eV": 44, "2 eV": 21, "3 eV": 9.9, "5 eV": 6.7}, "plasmonic_quality_−ε1/ε2_at_633_nm": 0.79, "colour_CIELAB": {"L*": 85, "a*": 5, "b*": 5, "C*": 7}, "sunlight_absorbed_by_an_opaque_piece_percent": 33, "daylight_through_a_10_nm_film_percent": 23, "absorption_of_a_small_sphere_in_water_um2_per_um3": {"400 to 700 nm": 16, "700 to 1350 nm": 3.1}, "mean_interband_ε2_from_800_to_2500_nm": 58}, "ground_state": {"method": "r²SCAN", "program": "dft", "energy_above_hull_meV_per_atom": 1, "magnetic_order": "none"}, "notes_on_the_results": {"notes": ["The mean ε₁ first rises through zero at 0.44 eV, but with an ε₂ of 80 that is too damped to count as a plasmon. The lowest zero that is sharp, or has little loss, is the plasmon at 15.65 eV.", "Up to 8 eV, the mean ε₂ of the transitions between bands has a local peak of 11 at 5.8 eV. It is already over 1 at 0.3 eV, the lowest energy that is looked at, so no onset is given. A clear window, in which it stays under 1 just above the plasmon, is looked for only where the plasmon lies under 5 eV.", "Between 0.5 and 5 eV, a small sphere of it in water absorbs with its most prominent peak at 4.56 eV, where its cross-section for each volume is 60 μm² per μm³ and ε is −0.34 + 6.6i. The sphere's plasmon needs ε₁ near −3.5 and a small ε₂."]}, "run_times": {"this_property": ["r²SCAN single point with independent-particle optics (8 atoms, 432 k-points, 80 empty bands): 12 min on 4 vCPUs (AMD EPYC)."]}}